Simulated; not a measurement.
{"formula": "RbRh5S8", "space_group": "C2/m", "property": "effective masses", "method": {"name": "r²SCAN without spin–orbit coupling or phonons, as the bare bands' conductivity masses, averaged over each edge's carriers at 300 K", "program": "The DFT code and BoltzTraP2 26.3.1", "known_error": "We have no test on the edges of a gap that may lie between d levels, whose masses depend strongly on the functional."}, "notes": ["A carrier's mass is the harmonic mean over directions.", "The distance to the next band is the least at one k-point, among the states within 0.1 eV of the edge.", "Values are capped at 50 mₑ. A heavier mass is only rough, and the interpolation's noise can make it far too light.", "Coordinates of k are in the reciprocal axes of the conventional cell."], "caution": "Some of these results are doubtful; see the notes after them.", "values": {"electron_mass_mₑ": 2.1, "electron_masses_by_direction_mₑ": {"at 23° from [101]": 1.2, "along b": 1.7, "at 17° from [10−1]": "over 50"}, "electron_density_of_states_mass_mₑ": 5.6, "effective_density_of_conduction_states_at_300_K_per_cm3": 3.3e+20, "conduction_bottom_at": "near k = (0.4, 0.4, 0.3)", "distance_to_the_next_conduction_band_eV": 0.14, "hole_mass_mₑ": 1.7, "hole_masses_by_direction_mₑ": {"at 17° from a": 0.69, "along b": 5.1, "at 17° from the normal to the ab plane": 6.9}, "hole_density_of_states_mass_mₑ": 3.1, "effective_density_of_valence_states_at_300_K_per_cm3": 1.4e+20, "valence_top_at": "zone-boundary point k = (1, 0, −0.5)", "distance_to_the_next_valence_band_eV": 0.16}, "structure": {"cell": {"a": 18.148, "b": 3.513, "c": 8.642, "beta": 106.42}, "sites": [["Rb", "2a", 0, 0, 0], ["Rh", "2d", 0, 0.5, 0.5], ["Rh", "4i", 0.1589, 0, 0.4688], ["Rh", "4i", 0.2023, 0, 0.8281], ["S", "4i", 0.0785, 0, 0.6334], ["S", "4i", 0.2622, 0, 0.3457], ["S", "4i", 0.3242, 0, 0.017], ["S", "4i", 0.4149, 0, 0.669]], "relaxed_in": "r²SCAN", "starting_structure": "a calculated one from the Alexandria database"}, "ground_state": {"method": "r²SCAN", "program": "dft", "energy_above_hull_meV_per_atom": 0, "magnetic_order": "none"}, "notes_on_the_results": {"notes": ["Electrons, whose edge lies at a point near k = (0.4, 0.4, 0.3): 1.20 mₑ at 23° from [101], 1.68 along b and 53 at 17° from [10−1], with a harmonic mean of 2.07. Their density-of-states mass, with all bands and valleys, is 5.61 mₑ. At the edge's own wavevector, the next band lies 0.39 eV higher. Among the states within 0.1 eV of the edge, that vertical distance falls to about 0.14 eV.", "The gap of these bands, 0.68 eV, is well under HSE06's with spin–orbit coupling, 1.43, but HSE06 can overstate the gaps of such compounds, so either may be the nearer.", "The remaining notes are on the crystal's structure and ground state.", "At its size, the gap in r²SCAN is typically 20 to 40% too narrow, by our tests, and can be under half the real one."]}, "run_times": {"this_property": ["r²SCAN single point with band energies, 5 runs (14 atoms, 96 k-points): from 7 s (bands at 60 k-points) to 24 s (bands at 320 k-points) on 16 vCPUs (AMD EPYC), summing to 89 s.", "r²SCAN single point with band energies (14 atoms, 96 k-points, bands at 1 k-point): 26 s on 4 vCPUs (Intel Xeon).", "BoltzTraP2, band interpolation and Boltzmann transport (14 atoms, 6 bands, 576 irreducible k-points): 5 s on 4 vCPUs (AMD EPYC).", "Together these used 26 vCPU-minutes."]}}